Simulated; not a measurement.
{"formula": "Na3ScF6", "space_group": "P2_1/c", "property": "Seebeck coefficient against doping and temperature", "of": {"carriers": "holes"}, "method": {"name": "Boltzmann equation at a constant relaxation time, on r²SCAN's bands with spin–orbit coupling", "program": "The DFT code and BoltzTraP2 26.3.1", "known_error": "In our only tests with gaps over 1 eV in r²SCAN, on three oxides and TiCoSb, whose gaps reach 2.2 eV, it fell short of all 14 measured coefficients, typically by a third. Our checks add no k-points between the lines that a note describes, so a value can occasionally be off by several times what they show, above all where many bands cross near an edge, as in a supercell."}, "notes": ["Each mass is that of one parabolic band with as many holes and the same conductivity or Seebeck coefficient.", "The values without an axis are for grains of all orientations side by side. In so low a symmetry the axes are the conductivity's principal ones, which are found anew at each doping and temperature.", "While one sign of carrier conducts, the coefficient depends on how the relaxation time changes with energy, and not on its length. The second set of values has scattering in proportion to the density of states, which in doped crystals missed measurements by more, nearly always falling short, and sometimes had the wrong sign.", "Doping only moves the Fermi level in the static crystal's bands, which is crude at 10²¹ per cm³. Phonon drag and polarons are left out, and whether the crystal can be so doped or so heated isn't calculated.", "The remaining notes are on the crystal's structure and ground state.", "The gap of a halide in r²SCAN is typically 25 to 35% too narrow, by our tests."], "caution": "Some of these results are doubtful; see the notes after them.", "structure": {"cell": {"a": 5.536, "b": 5.792, "c": 9.666, "beta": 123.73}, "sites": [["Na", "2a", 0, 0, 0], ["Na", "4e", 0.221, 0.0596, 0.7399], ["Sc", "2d", 0.5, 0, 0.5], ["F", "4e", 0.1474, 0.1792, 0.4455], ["F", "4e", 0.2483, 0.7137, 0.4198], ["F", "4e", 0.3966, 0.0682, 0.2681]], "relaxed_in": "r²SCAN", "starting_structure": "a measured one from the Crystallography Open Database"}, "values": {"net_doping_per_cm3": [1e+18, 1e+19, 1e+20, 1e+21], "seebeck_coefficient_microvolt_per_K": {"300 K": [887, 688, 490, 291], "600 K": [961, 763, 564, 367], "900 K": [1006, 808, 609, 411]}, "seebeck_coefficient_with_scattering_by_density_of_states_microvolt_per_K": {"300 K": [927, 729, 530, 332], "600 K": [965, 767, 568, 369], "900 K": [1006, 808, 609, 411]}, "seebeck_coefficient_by_axis_microvolt_per_K": {"best conducting": {"300 K": [897, 698, 500, 301], "600 K": [950, 752, 553, 355], "900 K": [null, null, null, null]}, "second": {"300 K": [872, 674, 475, 277], "600 K": [986, 788, 590, 393], "900 K": [1038, 839, 641, 443]}, "third": {"300 K": [874, 676, 478, 278], "600 K": [959, 761, 563, 366], "900 K": [1019, 821, 622, 425]}}, "conductivity_over_relaxation_time_1e18_per_ohm_m_s": {"300 K": [0.00051, 0.0051, 0.051, 0.5], "600 K": [0.00041, 0.0041, 0.041, 0.41], "900 K": [0.0004, 0.004, 0.04, 0.4]}, "conductivity_over_relaxation_time_by_axis_1e18_per_ohm_m_s": {"best conducting": {"300 K": [0.00089, 0.0089, 0.089, 0.87], "600 K": [0.00072, 0.0072, 0.072, 0.72], "900 K": [null, null, null, null]}, "second": {"300 K": [0.00039, 0.0039, 0.039, 0.37], "600 K": [0.00033, 0.0033, 0.033, 0.32], "900 K": [0.00036, 0.0036, 0.036, 0.36]}, "third": {"300 K": [0.00025, 0.0025, 0.025, 0.25], "600 K": [0.00019, 0.0019, 0.019, 0.19], "900 K": [0.00019, 0.0019, 0.019, 0.19]}}, "fermi_level_below_the_valence_band_top_eV": {"300 K": [-0.23, -0.17, -0.11, -0.05], "600 K": [-0.49, -0.37, -0.25, -0.13], "900 K": [-0.76, -0.58, -0.4, -0.22]}, "conductivity_mass_in_electron_masses": {"300 K": [55, 55, 55, 57], "600 K": [68, 68, 68, 69], "900 K": [71, 71, 71, 71]}, "seebeck_mass_in_electron_masses": {"300 K": [21, 21, 21, 20], "600 K": [19, 19, 19, 19], "900 K": [18, 18, 18, 18]}, "highest_power_factor_over_relaxation_time_1e10_W_per_m_K2_s": {"300 K": 4.2, "600 K": 5.5, "900 K": 6.7}, "doping_at_that_power_factor_per_cm3": {"300 K": 1e+21, "600 K": 1e+21, "900 K": 1e+21}, "seebeck_coefficient_at_that_power_factor_microvolt_per_K": {"300 K": 291, "600 K": 367, "900 K": 411}, "gap_of_these_bands_eV": 7.95}, "ground_state": {"method": "r²SCAN", "program": "dft", "energy_above_hull_meV_per_atom": 0, "magnetic_order": "none"}, "notes_on_the_results": {"notes": ["The holes are so heavy that they may hop rather than move in bands, which the calculation assumes.", "The bands have a gap of 7.95 eV, against a gap of 7.95 eV without spin–orbit coupling.", "Within 0.3 eV of their top, the valence bands have maxima at the zone-boundary point k = (0.5, 0, 0) (one valley), at the zone-boundary point k = (0, 0, 0.5) (one valley, 0.01 eV lower), at a point near k = (0.18, 0.15, −0.26) (one valley, 0.05 eV lower), at the zone-boundary point k = (0.5, 0.5, −0.5) (one valley, 0.10 eV lower) and further off at other points. Here k is in the reciprocal axes of the conventional cell. Valleys with a barrier of under 15 meV between them count as one. Where two bands cross, the interpolation can make the crossing look like a valley.", "The sums count the calculated bands' states within 1.2 eV of the band edges, with BoltzTraP2's limit on the Fermi function's argument (fd._FD_XMAX) set to 60. For the second set, our script finds the mean squared velocity at each energy in bins of 0.005 meV, on up to eight randomly shifted k-meshes.", "BoltzTraP2 interpolated the bands from 320 k-points that symmetry leaves distinct, and misses further points near the edges by about 1 meV. The crystal's lattice planes lie up to 8.0 Å apart, so each k-point near a band edge was put on a line of 12 across the zone, at right angles to those planes. As a check, the sums were repeated with lines of half as many, and with a Fourier series that is smoother from one line to the next, each time with other random shifts. That changes the given tables of Seebeck coefficients and conductivities by 4% or less, with a coefficient's size taken as at least 86 μV/K and at most 500. Any that it changes by over 5%, or doesn't give, is null, as is an axis's coefficient wherever its conductivity is. So is any mass or power factor that rests on one, or itself changes by over 10%, or whose best doping isn't settled.", "The highest power factor is sought among the dopings of 10¹⁷ to 10²¹ per cm³ that give the coefficient the carriers' own sign, and leave the Fermi level within 0.5 eV of the gap. At 300, 600 and 900 K it is still rising at one of those limits."]}, "run_times": {"this_property": ["r²SCAN+SOC single point with band energies, 2 runs (20 atoms, 36 k-points): 19 s (bands at 80 k-points) and 21 s (bands at 48 k-points) on 16 vCPUs (AMD EPYC).", "r²SCAN+SOC single point with band energies, 2 runs (20 atoms, 36 k-points, bands at 119 k-points): 76 to 80 s each on 16 vCPUs (Intel Xeon).", "BoltzTraP2, band interpolation and Boltzmann transport, 3 runs (20 atoms, 32 bands): from 41 s (164 irreducible k-points) to 47 s (320 irreducible k-points) on 4 vCPUs (AMD EPYC), summing to 2.2 min.", "BoltzTraP2, band interpolation and search for valleys (20 atoms, 32 bands, 88 irreducible k-points): 2 s on 4 vCPUs (Intel Xeon).", "Together these used 61 vCPU-minutes."]}}